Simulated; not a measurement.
{"material": "amorphous SiO₂/largely crystalline HfO₂ with an oxide layer of Nb, at 3.6×10¹⁴ cations/cm²", "family": "thinner and thicker dipole layers between amorphous silica and largely crystalline hafnia", "design": {"dopant": "Nb", "codopant": null, "share": 50, "cations": 4}, "added_cations_1e14_per_cm2": {"Nb": 3.63}, "method": "Learned potentials made this structure. NEP89 quenched the two films, and PET-MAD relaxed them, and then, with every mass set to 25 u, melted the middle of the stack at 5000 K, held it at 3200 K for 4.5 ps, cooled it to 1400 K in 9 ps and then to 100 K, and relaxed it. r²SCAN at 500 eV (PAW, Γ point, dipole correction) then relaxed it for up to 12 steps, towards 0.12 eV/Å. Atoms tagged 0 stayed where the potentials put them, and those tagged 2 moved as one body. The undoped stacks' and crystalline oxides' values were calculated beforehand in the DFT code, with the same PAW files. A threshold shift is the vacuum step of a blank, which is the same stack with a layer of HfO₂, less this stack's. The blank's layer has as many cations as this one. What HSE06 adds to the blank is taken from a blank with eight. No cell was tested for whether bonds still join the silica to the hafnia.", "check_against_measurements": "At this dose the method failed its check. With La, Al and Y, mean shifts from the blank were 0.165 V off, where predicting no shift gives 0.166, though the three came out in the measured order. From the stack with no layer, which wasn't the check's zero, they were 0.05 V off. The measured values were interpolated or scaled from other doses, and the other elements and quantities are unchecked at this one. No measured shift was compared for Nb.", "limits": "There is no silicon channel, gate metal or fixed charge, and the layer was put at the interface by hand. The potentials have no explicit long-range electrostatics. PET-MAD's energies favour large dipoles more than r²SCAN's do, so it probably exaggerates differences between layers. The slab's free faces can set its gap. The melt's height is fixed by an assumed volume for each oxide, which the added thickness mostly repeats.", "note": "This is one small glass. Its step scatters from glass to glass by 0.6 to 1.2 V, depending on the layer, so only the mean of many is a prediction. A state's shares are as the DFT code divides it among the atoms, and another division would give other shares.", "zero_of_the_shifts": "The blank only adds HfO₂ to HfO₂, which should shift nothing, yet its vacuum step lies 0.21 ± 0.05 V from that of the stack with no layer, for an unknown cause. So the zero of these shifts is unsure by about that much, and those from the blank were mostly more negative than the measured ones.", "threshold_shift_of_all_cells_V": {"mean": -0.245, "standard_error": 0.067, "cells": 128, "mean_from_the_stack_with_no_layer": -0.032}, "r2SCAN": {"vacuum_step_hafnia_less_silica_eV": -1.365, "slab_gap_eV": 3.188, "highest_filled_state_shares": {"O": 0.94, "Si": 0.0, "Hf": 0.06, "Nb": 0.0}, "lowest_empty_state_shares": {"O": 0.33, "Si": 0.01, "Hf": 0.04, "Nb": 0.63}, "threshold_shift_V": -0.477, "largest_force_left_eV_per_angstrom": 0.081, "dopants": {"Nb": {"effective_coordination_number": 4.67, "oxygen_bond_angstrom": 1.938, "share_of_its_oxygens_on_Si": 0.11, "share_of_its_oxygens_on_Hf": 0.83}}, "Si_O_Si_bridges": 42, "oxygens_on_one_Si": 11, "O_O_bonds": 0}, "structure_from_the_learned_potentials": {"cell_angstrom": [10.5, 10.5, 28.0], "elements": "O Si O Si O O O Si Si Si Si O O O O O O O Si O O O O O O O O Si Si O O O Si Si Si Si O O O O O Si O Si Si O O Si O O O Si Si Si O O Si O O O O O O O O O O Si Si O O Si O O O Hf Hf O O O O Hf Hf O O Hf O O O Hf Hf O Hf O O O O O O Hf Hf Hf O Hf Hf O O O O O O O O O Hf Hf Hf O O O O Hf Hf O O O Hf O O Hf O Hf Hf O Hf O O O O Hf O O O O O O O Nb O Nb O Nb O Nb O O O O", "tags": "00011100100010000111001100100010110000110000111000011111110011111011111012211122112222122111112111222211121111111112222122222211112121212212222211111111111111", "positions_angstrom": [[5.39, 8.342, 5.683], [2.246, 3.444, 5.767], [2.34, 6.485, 7.751], [3.587, 8.884, 10.754], [9.093, 5.213, 10.518], [7.798, 7.242, 12.087], [1.194, 2.421, 5.049], [0.856, 8.887, 6.265], [7.809, 4.469, 9.911], [4.861, 2.137, 6.381], [2.404, 6.354, 6.122], [0.125, 1.775, 7.374], [9.479, 9.773, 10.343], [1.341, 10.381, 5.828], [5.27, 7.155, 7.998], [6.27, 3.005, 6.393], [5.158, 4.375, 8.242], [3.297, 3.869, 9.918], [2.068, 1.061, 10.908], [5.368, 6.394, 12.779], [3.773, 2.955, 5.474], [7.704, 4.504, 8.277], [4.944, 0.86, 14.511], [3.772, 4.34, 15.834], [3.962, 6.274, 5.753], [1.108, 8.76, 7.863], [2.581, 8.085, 9.808], [6.443, 4.4, 7.246], [5.823, 9.786, 6.296], [7.312, 9.922, 5.708], [7.188, 0.449, 9.996], [1.628, 7.661, 5.527], [6.548, 6.387, 11.787], [6.752, 1.774, 10.815], [0.986, 2.712, 8.354], [5.941, 8.342, 8.854], [6.418, 5.698, 6.254], [5.719, 9.681, 7.925], [3.294, 10.486, 10.698], [9.966, 8.698, 12.688], [4.353, 1.982, 7.932], [0.433, 1.247, 5.871], [5.031, 0.62, 5.823], [8.786, 10.09, 6.26], [9.98, 10.064, 11.87], [5.118, 8.49, 10.263], [1.444, 9.806, 14.292], [1.553, 7.498, 8.764], [9.752, 8.802, 5.997], [9.444, 0.815, 5.408], [1.853, 4.984, 5.432], [2.596, 3.907, 11.412], [0.132, 5.12, 10.066], [2.367, 6.965, 18.189], [0.896, 0.284, 11.661], [2.496, 2.334, 11.831], [7.567, 0.595, 13.49], [5.366, 2.405, 10.262], [0.121, 3.906, 9.001], [8.699, 10.322, 7.876], [7.511, 8.387, 9.228], [6.558, 5.337, 10.586], [0.934, 2.291, 17.256], [0.436, 6.6, 9.487], [1.589, 1.703, 9.486], [2.088, 3.343, 7.366], [1.152, 4.672, 11.223], [8.234, 9.878, 9.354], [4.501, 3.145, 9.096], [7.82, 2.966, 10.497], [6.638, 1.443, 12.41], [5.295, 6.881, 6.396], [3.379, 9.875, 16.286], [7.868, 0.575, 22.947], [7.539, 9.325, 21.134], [4.925, 2.693, 15.334], [7.558, 0.921, 16.978], [9.142, 5.572, 16.79], [10.308, 0.58, 22.896], [5.011, 9.331, 20.937], [5.767, 4.072, 19.3], [4.974, 2.219, 18.897], [1.177, 4.075, 21.422], [2.616, 4.074, 22.949], [5.058, 7.58, 22.896], [9.013, 5.825, 22.522], [0.794, 4.259, 18.973], [7.867, 4.075, 22.951], [2.29, 2.325, 21.134], [10.089, 2.568, 18.794], [5.132, 9.537, 15.152], [3.859, 7.942, 14.857], [3.422, 6.649, 13.319], [6.315, 0.58, 19.234], [2.617, 0.574, 22.948], [7.7, 1.191, 14.988], [7.008, 7.139, 15.048], [0.804, 0.626, 19.266], [7.54, 2.326, 21.135], [3.762, 5.824, 22.523], [3.763, 9.324, 22.522], [6.427, 4.077, 21.424], [10.018, 7.99, 15.394], [9.715, 5.663, 18.878], [10.201, 9.205, 18.727], [2.289, 9.325, 21.134], [5.787, 2.131, 17.019], [6.118, 7.598, 19.326], [6.514, 4.075, 14.994], [1.584, 6.823, 14.235], [9.155, 5.862, 14.186], [6.064, 9.668, 16.896], [7.062, 9.532, 13.824], [1.548, 6.996, 16.801], [5.175, 9.358, 18.743], [1.176, 0.575, 21.423], [9.013, 2.326, 22.524], [10.308, 4.08, 22.893], [10.262, 2.332, 20.938], [8.749, 4.11, 19.361], [7.868, 7.575, 22.948], [1.177, 7.575, 21.42], [9.013, 9.325, 22.523], [2.617, 7.574, 22.946], [10.261, 9.334, 20.937], [10.261, 5.834, 20.937], [5.073, 5.916, 18.818], [1.252, 7.442, 19.275], [8.638, 2.395, 17.489], [8.568, 7.936, 13.856], [2.29, 5.824, 21.134], [2.227, 0.719, 17.559], [6.427, 7.575, 21.422], [3.784, 0.355, 18.806], [6.426, 0.574, 21.422], [6.25, 5.74, 17.234], [7.54, 5.824, 21.136], [10.308, 7.58, 22.893], [3.098, 5.481, 18.236], [3.762, 2.324, 22.524], [5.012, 2.331, 20.94], [5.057, 4.079, 22.895], [5.058, 0.577, 22.894], [5.011, 5.834, 20.939], [9.142, 7.564, 18.893], [3.353, 8.226, 12.19], [3.166, 2.86, 18.542], [0.108, 6.144, 15.336], [1.069, 9.562, 17.174], [7.379, 5.509, 15.824], [3.291, 4.773, 12.557], [2.372, 3.754, 16.985], [8.981, 0.566, 12.682], [1.939, 8.717, 15.5], [0.989, 4.552, 15.916], [8.792, 10.226, 17.926], [3.755, 7.817, 18.372], [3.098, 2.052, 16.147]]}, "structure_after_r2SCAN": {"cell_angstrom": [10.5, 10.5, 28.0], "elements": "O Si O Si O O O Si Si Si Si O O O O O O O Si O O O O O O O O Si Si O O O Si Si Si Si O O O O O Si O Si Si O O Si O O O Si Si Si O O Si O O O O O O O O O O Si Si O O Si O O O Hf Hf O O O O Hf Hf O O Hf O O O Hf Hf O Hf O O O O O O Hf Hf Hf O Hf Hf O O O O O O O O O Hf Hf Hf O O O O Hf Hf O O O Hf O O Hf O Hf Hf O Hf O O O O Hf O O O O O O O Nb O Nb O Nb O Nb O O O O", "tags": "00011100100010000111001100100010110000110000111000011111110011111011111012211122112222122111112111222211121111111112222122222211112121212212222211111111111111", "positions_angstrom": [[5.39, 8.342, 5.683], [2.246, 3.444, 5.767], [2.34, 6.485, 7.751], [3.608, 8.9, 10.734], [9.124, 5.191, 10.529], [7.93, 7.19, 12.12], [1.194, 2.421, 5.049], [0.856, 8.887, 6.265], [7.854, 4.442, 9.902], [4.861, 2.137, 6.381], [2.404, 6.354, 6.122], [0.125, 1.775, 7.374], [9.506, 9.761, 10.313], [1.341, 10.381, 5.828], [5.27, 7.155, 7.998], [6.27, 3.005, 6.393], [5.158, 4.375, 8.242], [3.333, 3.875, 9.916], [2.134, 1.085, 10.885], [5.519, 6.35, 12.852], [3.773, 2.955, 5.474], [7.704, 4.504, 8.277], [5.168, 0.929, 14.47], [4.037, 4.423, 15.722], [3.962, 6.274, 5.753], [1.108, 8.76, 7.863], [2.571, 8.117, 9.805], [6.443, 4.4, 7.246], [5.823, 9.786, 6.296], [7.312, 9.922, 5.708], [7.194, 0.415, 10.001], [1.628, 7.661, 5.527], [6.69, 6.312, 11.852], [6.803, 1.766, 10.792], [0.986, 2.712, 8.354], [5.941, 8.342, 8.854], [6.418, 5.698, 6.254], [5.719, 9.681, 7.925], [3.356, 10.508, 10.687], [10.081, 8.722, 12.638], [4.353, 1.982, 7.932], [0.433, 1.247, 5.871], [5.031, 0.62, 5.823], [8.786, 10.09, 6.26], [10.052, 10.082, 11.814], [5.126, 8.513, 10.244], [1.599, 9.901, 14.193], [1.553, 7.498, 8.764], [9.752, 8.802, 5.997], [9.444, 0.815, 5.408], [1.853, 4.984, 5.432], [2.64, 3.924, 11.408], [0.16, 5.114, 10.073], [2.673, 7.085, 18.104], [0.963, 0.282, 11.589], [2.544, 2.35, 11.827], [7.697, 0.644, 13.466], [5.415, 2.409, 10.25], [0.121, 3.906, 9.001], [8.699, 10.322, 7.876], [7.516, 8.372, 9.217], [6.62, 5.291, 10.631], [1.234, 2.385, 17.174], [0.447, 6.596, 9.493], [1.64, 1.726, 9.469], [2.088, 3.343, 7.366], [1.184, 4.659, 11.219], [8.243, 9.858, 9.348], [4.524, 3.138, 9.096], [7.891, 2.925, 10.438], [6.745, 1.479, 12.394], [5.295, 6.881, 6.396], [3.552, 9.968, 16.182], [8.219, 0.682, 22.89], [7.891, 9.432, 21.077], [5.206, 2.765, 15.272], [7.808, 0.992, 16.975], [9.408, 5.664, 16.776], [10.66, 0.687, 22.839], [5.362, 9.438, 20.881], [6.081, 4.178, 19.256], [5.274, 2.338, 18.841], [1.528, 4.182, 21.366], [2.968, 4.181, 22.892], [5.409, 7.686, 22.839], [9.364, 5.932, 22.466], [1.118, 4.358, 18.87], [8.219, 4.182, 22.894], [2.641, 2.432, 21.078], [10.405, 2.657, 18.729], [5.296, 9.61, 15.116], [4.022, 8.018, 14.8], [3.568, 6.673, 13.32], [6.636, 0.696, 19.151], [2.969, 0.681, 22.892], [7.883, 1.248, 14.956], [7.203, 7.203, 15.064], [1.12, 0.732, 19.202], [7.891, 2.433, 21.079], [4.113, 5.931, 22.467], [4.114, 9.43, 22.466], [6.778, 4.183, 21.367], [10.229, 8.067, 15.357], [10.042, 5.755, 18.836], [10.488, 9.303, 18.684], [2.641, 9.432, 21.077], [6.073, 2.26, 16.968], [6.422, 7.694, 19.263], [6.787, 4.154, 14.898], [1.748, 6.919, 14.202], [9.334, 5.918, 14.194], [6.277, 9.771, 16.831], [7.229, 9.572, 13.788], [1.753, 7.094, 16.779], [5.483, 9.455, 18.697], [1.527, 0.682, 21.366], [9.365, 2.432, 22.467], [10.66, 4.187, 22.836], [10.614, 2.439, 20.882], [9.089, 4.194, 19.316], [8.219, 7.682, 22.891], [1.528, 7.682, 21.364], [9.364, 9.432, 22.466], [2.968, 7.68, 22.89], [10.612, 9.441, 20.88], [10.612, 5.941, 20.88], [5.374, 6.016, 18.765], [1.606, 7.571, 19.233], [8.941, 2.444, 17.441], [8.73, 7.98, 13.847], [2.641, 5.931, 21.077], [2.516, 0.794, 17.492], [6.778, 7.682, 21.366], [4.095, 0.464, 18.718], [6.778, 0.681, 21.365], [6.523, 5.748, 17.191], [7.891, 5.931, 21.08], [10.66, 7.687, 22.837], [3.406, 5.601, 18.15], [4.114, 2.431, 22.468], [5.363, 2.438, 20.883], [5.409, 4.186, 22.839], [5.409, 0.684, 22.838], [5.362, 5.941, 20.882], [9.469, 7.656, 18.874], [3.438, 8.213, 12.166], [3.473, 2.996, 18.494], [0.311, 6.204, 15.331], [1.285, 9.68, 17.093], [7.643, 5.558, 15.768], [3.35, 4.814, 12.521], [2.667, 3.838, 16.925], [9.092, 0.608, 12.629], [2.074, 8.807, 15.4], [1.274, 4.666, 15.869], [9.046, 10.276, 17.898], [4.062, 7.945, 18.248], [3.402, 2.138, 16.117]]}, "run_times": ["melt and quench of 2 cells with the learned potential PET-MAD, 64 runs (158 atoms): 1,985 to 5,702 s each on 4 vCPUs (AMD EPYC, Intel Xeon).", "r²SCAN relaxation, 128 runs (158 atoms): 85 to 743 s each on 16 vCPUs (AMD EPYC, Intel Xeon).", "HSE06 single point, 4 runs (158 atoms): 402 to 542 s each on 16 vCPUs (AMD EPYC)."]}